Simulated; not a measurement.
{"formula": "CaIr4Bi12", "space_group": "Im-3", "property": "Bader charges", "method": {"name": "r²SCAN+rVV10, with Bader's analysis of the density", "program": "our DFT code", "known_error": "In our tests on over 100 crystals, our DFT code's and VASP's mean charges of an element differed by 0.01 e in the median, and by about 0.3 e at most, in perchlorates, where our DFT code's match a calculation with all the electrons."}, "notes": ["A Bader charge is not an oxidation state: in a salt it's usually smaller, and in an alloy it also counts how the atoms share the space.", "Our own script averages the atoms' charges, and gives any maximum of the density on a bond between two like atoms of a non-metal or metalloid to those atoms.", "Electrons between the atoms, as in an electride, count as an atom's unless the density has a maximum there.", "The values leave out spin–orbit coupling."], "structure": {"cell": {"a": 9.752}, "sites": [["Ca", "2a", 0, 0, 0], ["Ir", "8c", 0.25, 0.25, 0.25], ["Bi", "24g", 0, 0.1574, 0.335]], "relaxed_in": "r²SCAN+rVV10", "starting_structure": "a calculated one from the Alexandria database"}, "values": {"mean_charges_e": {"Ca": 1.39, "Ir": -0.84, "Bi": 0.16}, "mean_basin_volumes_Å3": {"Ca": 17.0, "Ir": 23.5, "Bi": 29.4}}, "ground_state": {"method": "r²SCAN+rVV10", "program": "our DFT code", "energy_above_hull_meV_per_atom": 21, "magnetic_order": "none"}, "run_times": {"this_property": ["Our DFT code, r²SCAN+rVV10 single point with Bader charges (17 atoms, 6×6×6 k-mesh): 12 s on 16 vCPUs (AMD EPYC)."]}}